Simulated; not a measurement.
{"formula": "NaTlO2", "space_group": "R-3m", "property": "infrared spectrum", "method": {"name": "r²SCAN, from the harmonic vibrations at Γ and the Born charges", "program": "dft", "known_error": "In our tests of r²SCAN on 200 measured infrared and Raman lines of 41 crystals, half of the frequencies were within 1.6% and nine in ten within 7%, soft ones worst, but no intensity was compared with a measurement."}, "notes": ["By symmetry, the optical modes are A1g + Eg, seen in Raman spectra alone; and 2A2u + 2Eu, seen in infrared spectra alone.", "Only a few kinds of bond are examined in naming a mode's motion, so it may also stretch others.", "The lines are at their harmonic, transverse frequencies. Stability away from Γ wasn't calculated. Intensities are areas, averaged over directions and for a mole of the formula as it's written. A relative one has the largest as 100, and is null where symmetry forbids the line. Brackets give the direction of the field that is absorbed. Only the main shares of the kinetic energy are given.", "The values leave out spin–orbit coupling."], "values": {"infrared_active_lines": 4, "strongest_line_cm-1": 269, "its_intensity_km_per_mol": 1633, "total_intensity_km_per_mol": 2042, "highest_polar_longitudinal_frequency_cm-1": 468, "lines": [{"frequency_cm-1": 138, "symmetry": "Eu (⊥ c)", "relative_intensity": 0, "raman_active": false, "kinetic_energy": "Na 86%"}, {"frequency_cm-1": 223, "symmetry": "Eg", "relative_intensity": null, "raman_active": true, "kinetic_energy": "O 100%", "motion": "stretches Tl–O"}, {"frequency_cm-1": 231, "symmetry": "A2u (∥ c)", "relative_intensity": 9, "raman_active": false, "kinetic_energy": "Na 89%", "motion": "stretches Na–O"}, {"frequency_cm-1": 269, "symmetry": "Eu (⊥ c)", "relative_intensity": 100, "raman_active": false, "kinetic_energy": "O 86%", "motion": "stretches Tl–O and Na–O"}, {"frequency_cm-1": 339, "symmetry": "A2u (∥ c)", "relative_intensity": 16, "raman_active": false, "kinetic_energy": "O 82%, Tl 16%", "motion": "stretches Tl–O"}, {"frequency_cm-1": 436, "symmetry": "A1g", "relative_intensity": null, "raman_active": true, "kinetic_energy": "O 100%", "motion": "stretches Tl–O and Na–O"}]}, "structure": {"cell": {"a": 3.366, "c": 16.42}, "sites": [["Na", "3a", 0, 0, 0], ["Tl", "3b", 0, 0, 0.5], ["O", "6c", 0, 0, 0.242]], "relaxed_in": "r²SCAN", "starting_structure": "a calculated one from the Materials Project"}, "ground_state": {"method": "r²SCAN", "program": "dft", "energy_above_hull_meV_per_atom": 0, "magnetic_order": "none"}, "notes_on_the_results": {"notes": ["The Born charges, as means over directions and each element's atoms, are 1.17 for Na, 3.09 for Tl and −2.13 for O. A line's dipole needn't follow from the mean Born charges, since their principal values run from 1.67 to 3.80 for Tl and from −2.40 to −1.58 for O.", "The remaining notes are on the crystal's structure and ground state.", "At its size, the gap in r²SCAN is typically 20 to 40% too narrow, by our tests, and can be under half the real one."]}, "run_times": {"this_property": ["r²SCAN DFPT Γ-point phonons, permittivity and Born charges with their ground state (4 atoms, 500 k-points, further k-points of its own for the field's response): 17 s on 16 vCPUs (AMD EPYC)."]}}